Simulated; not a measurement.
{"formula": "ThN", "space_group": "Fm-3m", "property": "relaxed structure and ground state", "method": {"name": "optB88-vdW", "program": "VASP 6.6.1", "in_general": "The crystal is relaxed with density functional theory in VASP, a plane-wave PAW code, using optB88-vdW, a nonlocal van der Waals functional, with spin. DFT starts from a learned potential's guess (PET-MAD or PET-OMat) where that lies near the starting structure, and from the starting structure too where the guess goes far. A few collinear magnetic orders are tried wherever a moment survives, and the relaxation keeps the starting symmetry unless such an order lowers it. All this is at 0 K, for perfectly ordered crystals, without zero-point energy, spin–orbit coupling or a Hubbard U. VASP gives the energies, forces and stresses, and our own optimiser moves the atoms and the cell, with the stress corrected for the finite cutoff."}, "notes": ["Thorium has no stable isotope, so this crystal is radioactive."], "structure": {"cell": {"a": 5.179}, "sites": [["Th", "4a", 0, 0, 0], ["N", "4b", 0.5, 0.5, 0.5]], "relaxed_in": "optB88-vdW", "starting_structure": "a measured one from the Crystallography Open Database", "before_relaxation": {"space_group": "Fm-3m", "cell": {"a": 5.15}, "sites": [["Th", "4a", 0, 0, 0], ["N", "4b", 0.5, 0.5, 0.5]]}}, "values": {"volume_Å3_per_atom": 17.36, "density_g_per_cm3": 11.77, "formation_energy_eV_per_atom": -1.767, "band_gap_eV": 0.0, "magnetic_order": "none"}, "measured": ["Measured at an unlisted temperature: a = 5.150 Å (Holleck and Smailos, Journal of Nuclear Materials 91, 237, 1980; COD 1538279). The relaxed volume is 1.7% larger."], "notes_on_the_results": {"notes": ["Relaxed ThN: space group Fm-3m, 2 atoms in the primitive cell, 17.36 Å³ per atom, 11.77 g/cm³", "Neighbours: Th has 6 N at 2.59 Å and 12 Th at 3.66 Å [ThN₆ octahedron]. N has 6 Th at 2.59 Å.", "Formation energy: −1.767 eV per atom, from fcc Th (space group Fm-3m) and N₂ molecules.", "Magnetism: no moments. No lower state came from starting with parallel spins. The first, coarse run had moments, which died in the relaxation.", "Band gap (optB88-vdW): none, so it is a metal. The density of states at the Fermi level, averaged over about 0.1 eV, is 0.54 per eV per atom."]}, "run_times": {"this_calculation": ["VASP, optB88-vdW single point, 3 runs (2 atoms, light settings): from 10 s (11×11×11 k-mesh) to 24 s (11×11×11 k-mesh, spin-polarised) on 16 vCPUs, summing to 47 s.", "The learned potential PET-OMat, finite-difference Hessian to precondition DFT's relaxation, 3 runs (2 atoms): 7 to 9 s each on 4 vCPUs (Intel Xeon), summing to 24 s.", "VASP, optB88-vdW relaxation, 3 runs (2 atoms, 3 steps): from 47 s (11×11×11 k-mesh, spin-polarised) to 60 s (15×15×15 k-mesh) on 16 vCPUs, summing to 2.7 min.", "VASP, optB88-vdW single point with band energies (2 atoms, 11×11×11 k-mesh, bands at 108 k-points): 22 s on 16 vCPUs (AMD EPYC).", "Together these used 63 vCPU-minutes."]}}